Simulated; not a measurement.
{"formula": "Fe2Ni", "space_group": "C2/m", "property": "Bader charges", "method": {"name": "r²SCAN, with Bader's analysis of the density", "program": "our DFT code", "known_error": "In our tests on over 100 crystals, our DFT code's and VASP's mean charges of an element differed by 0.01 e in the median, and by about 0.3 e at most, in perchlorates, where our DFT code's match a calculation with all the electrons."}, "notes": ["Sites are numbered by element in the order of the structure's list, and are given only where an element's atoms differ by 0.05 e or more.", "A Bader charge is not an oxidation state: in a salt it's usually smaller, and in an alloy it also counts how the atoms share the space.", "Our own script averages the atoms' charges, and gives any maximum of the density on a bond between two like atoms of a non-metal or metalloid to those atoms.", "Electrons between the atoms, as in an electride, count as an atom's unless the density has a maximum there.", "The remaining notes are on the crystal's structure and ground state.", "r²SCAN puts the magnetic metals Cr, Fe and Co too low in energy beside many of their compounds, so one that has been made can seem unstable, most of all where that element is among its competing phases.", "r²SCAN can give a metal moments that are too large, or that the real one lacks, and can choose the wrong order."], "caution": "The crystal's structure or ground state is in some doubt; see the notes after the results.", "structure": {"cell": {"a": 8.674, "b": 2.992, "c": 5.607, "beta": 108.73}, "sites": [["Fe", "4i", 0.0029, 0, 0.2524], ["Fe", "4i", 0.3318, 0, 0.9131], ["Ni", "4i", 0.3383, 0, 0.4151]], "relaxed_in": "r²SCAN", "starting_structure": "a calculated one from the Alexandria database"}, "values": {"mean_charges_e": {"Fe": 0.17, "Ni": -0.33}, "charges_of_unlike_sites_e": {"Fe1": 0.22, "Fe2": 0.12}, "mean_basin_volumes_Å3": {"Fe": 11.2, "Ni": 12.0}}, "ground_state": {"method": "r²SCAN", "program": "our DFT code", "energy_above_hull_meV_per_atom": 38, "magnetic_order": "ferromagnetic"}, "notes_on_the_results": {"notes": ["The remaining notes are on the crystal's structure and ground state.", "The crystal's relaxation moved far from the starting structure."]}, "run_times": {"this_property": ["Our DFT code, r²SCAN single point with Bader charges (6 atoms, 1,280 k-points, spin-polarised): 62 s on 16 vCPUs (Intel Xeon)."]}}